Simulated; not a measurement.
{"formula": "Bi3AsS6", "space_group": "Cmc2_1", "property": "Seebeck coefficient against doping and temperature", "of": {"carriers": "electrons"}, "method": {"name": "Boltzmann equation at a constant relaxation time, on HSE06's bands with spin–orbit coupling, as our own script fitted them to its levels and r²SCAN's", "program": "The DFT code and BoltzTraP2 26.3.1", "known_error": "In our only tests with gaps over 1 eV in r²SCAN, on three oxides and TiCoSb, whose gaps reach 2.2 eV, it fell short of all 14 measured coefficients, typically by a third. Our checks add no k-points between the lines that a note describes, so a value can occasionally be off by several times what they show, above all where many bands cross near an edge, as in a supercell."}, "notes": ["Each mass is that of one parabolic band with as many electrons and the same conductivity or Seebeck coefficient. Those are of the electrons alone, and count the undoped crystal's own among them.", "The values without an axis are for grains of all orientations side by side.", "While one sign of carrier conducts, the coefficient depends on how the relaxation time changes with energy, and not on its length. The second set of values has scattering in proportion to the density of states, which in doped crystals missed measurements by more, nearly always falling short, and sometimes had the wrong sign.", "The highest power factor is sought among the dopings of 10¹⁷ to 10²¹ per cm³ that give the coefficient the carriers' own sign, and leave the Fermi level within 0.5 eV of the gap.", "Doping only moves the Fermi level in the static crystal's bands, which is crude at 10²¹ per cm³. Phonon drag and polarons are left out, and whether the crystal can be so doped or so heated isn't calculated.", "The remaining notes are on the crystal's structure and ground state.", "Without spin–orbit coupling, the gap in r²SCAN+rVV10 of a compound of Pb, Bi or Po can be far wider than the real one, as it is in PbTe and Bi₂Te₃.", "With spin–orbit coupling a gap in r²SCAN+rVV10 is usually too narrow, so it needn't be nearer the real one than the gap without."], "caution": "Some of these results are doubtful; see the notes after them.", "values": {"net_doping_per_cm3": [1e+18, 1e+19, 1e+20, 1e+21], "seebeck_coefficient_microvolt_per_K": {"300 K": [-630, -432, -235, -48], "600 K": [-684, -486, -287, -90], "900 K": [-691, -516, -317, -120]}, "seebeck_coefficient_with_scattering_by_density_of_states_microvolt_per_K": {"300 K": [-590, -393, -205, -42], "600 K": [-665, -467, -270, -78], "900 K": [-684, -501, -304, -108]}, "seebeck_coefficient_by_axis_microvolt_per_K": {"a": {"300 K": [-634, -435, -238, -47], "600 K": [-687, -489, -290, -97], "900 K": [-708, -521, -323, -127]}, "b": {"300 K": [-627, -429, -236, -65], "600 K": [-696, -498, -301, -108], "900 K": [-661, -530, -333, -136]}, "c": {"300 K": [-628, -430, -233, -43], "600 K": [-678, -479, -280, -79], "900 K": [-691, -507, -308, -108]}}, "conductivity_over_relaxation_time_1e18_per_ohm_m_s": {"300 K": [0.023, 0.23, 2.3, 16], "600 K": [0.018, 0.18, 1.7, 13], "900 K": [0.014, 0.14, 1.4, 11]}, "conductivity_over_relaxation_time_by_axis_1e18_per_ohm_m_s": {"a": {"300 K": [0.022, 0.22, 2.1, 15], "600 K": [0.017, 0.17, 1.6, 13], "900 K": [0.014, 0.14, 1.3, 11]}, "b": {"300 K": [0.011, 0.11, 1.0, 8.2], "600 K": [0.0087, 0.086, 0.85, 7.2], "900 K": [0.0077, 0.074, 0.73, 6.3]}, "c": {"300 K": [0.037, 0.37, 3.6, 25], "600 K": [0.028, 0.28, 2.7, 20], "900 K": [0.022, 0.21, 2.1, 16]}}, "undoped_seebeck_coefficient_microvolt_per_K": {"600 K": 11, "900 K": 28}, "undoped_seebeck_coefficient_with_scattering_by_density_of_states_microvolt_per_K": {"600 K": -214, "900 K": -141}, "undoped_seebeck_coefficient_by_axis_microvolt_per_K": {"a": {"600 K": -490, "900 K": -294}, "b": {"600 K": 740, "900 K": 484}, "c": {"600 K": -357, "900 K": -184}}, "undoped_conductivity_over_relaxation_time_1e18_per_ohm_m_s": {"600 K": 2.6e-05, "900 K": 0.0032}, "undoped_conductivity_over_relaxation_time_by_axis_1e18_per_ohm_m_s": {"a": {"600 K": 1.8e-05, "900 K": 0.0023}, "b": {"600 K": 2.8e-05, "900 K": 0.0034}, "c": {"600 K": 3.1e-05, "900 K": 0.0039}}, "undoped_carriers_of_each_sign_per_cm3": {"600 K": 720000000000000.0, "900 K": 1.1e+17}, "fermi_level_above_the_conduction_band_bottom_eV": {"300 K": [-0.13, -0.07, 0.0, 0.11], "600 K": [-0.31, -0.19, -0.07, 0.09], "900 K": [-0.51, -0.33, -0.15, 0.07]}, "conductivity_mass_in_electron_masses": {"300 K": [1.2, 1.2, 1.2, 1.7], "600 K": [1.6, 1.6, 1.6, 2.1], "900 K": [2.0, 2.0, 2.0, 2.5]}, "seebeck_mass_in_electron_masses": {"300 K": [2.9, 2.9, 2.8, 1.6], "600 K": [2.2, 2.2, 2.1, 1.6], "900 K": [1.8, 1.8, 1.8, 1.5]}, "highest_power_factor_over_relaxation_time_1e10_W_per_m_K2_s": {"300 K": 14, "600 K": 18, "900 K": 20}, "doping_at_that_power_factor_per_cm3": {"300 K": 2e+20, "600 K": 3e+20, "900 K": 4e+20}, "seebeck_coefficient_at_that_power_factor_microvolt_per_K": {"300 K": -177, "600 K": -188, "900 K": -192}, "gap_of_these_bands_eV": 1.39}, "structure": {"cell": {"a": 10.864, "b": 13.618, "c": 6.904}, "sites": [["Bi", "4a", 0, 0.1069, 0], ["Bi", "8b", 0.192, 0.3888, 0.025], ["As", "4a", 0, 0.3324, 0.5966], ["S", "4a", 0, 0.2688, 0.2079], ["S", "4a", 0, 0.4721, 0.8176], ["S", "8b", 0.1556, 0.2451, 0.7356], ["S", "8b", 0.169, 0.0266, 0.2393]], "relaxed_in": "r²SCAN+rVV10", "starting_structure": "a calculated one from the Alexandria database"}, "ground_state": {"method": "r²SCAN+rVV10", "program": "dft", "energy_above_hull_meV_per_atom": 89, "magnetic_order": "none"}, "notes_on_the_results": {"notes": ["The bands are r²SCAN's, corrected by a fit to HSE06's own levels at 35 k-points. Near the edges the fit misses a point that is left out of it by about 5 meV, on average.", "The bands have a gap of 1.39 eV, against a gap of 1.11 eV in r²SCAN with spin–orbit coupling.", "Within 0.3 eV of their bottom, the conduction bands have minima at a point near k = (0, 0.12, 0) (2 valleys, in one spin–orbit branch), at a point near k = (0.31, 0.65, 0.3) (8 valleys, in one spin–orbit branch, 0.01 eV higher), at a point near k = (0, 0.17, 0.33) (4 valleys, in one spin–orbit branch, 0.04 eV higher), at a point near k = (0, 0.54, 0.3) (4 valleys, in one spin–orbit branch, 0.10 eV higher) and further off at other points. Here k is in the reciprocal axes of the conventional cell. Valleys with a barrier of under 15 meV between them count as one. Where the coupling parts the spins, a valley that is named for a point may lie beside it. Where two bands cross, the interpolation can make the crossing look like a valley.", "The sums count the calculated bands' states within 1.2 eV of the band edges, with BoltzTraP2's limit on the Fermi function's argument (fd._FD_XMAX) set to 60. For the second set, our script finds the mean squared velocity at each energy in bins of 0.005 meV, on up to eight randomly shifted k-meshes.", "BoltzTraP2 interpolated the bands from 3,716 k-points that symmetry leaves distinct, and misses further points near the edges by about 1 meV. The crystal's lattice planes lie up to 8.5 Å apart, so each k-point near a band edge was put on a line of 16 across the zone, at right angles to those planes. As a check, the sums were repeated with lines of half as many, with other random shifts. That changes the given tables of Seebeck coefficients and conductivities by 1% or less, with a coefficient's size taken as at least 86 μV/K and at most 500.", "The undoped crystal's own electrons and holes change the coefficient by 10 μV/K or more up to 10¹⁸ per cm³ at 900 K, and the second set's often at heavier doping and lower temperature too. Those values hang on the gap, and on giving electrons and holes the same relaxation time.", "The undoped values hang on the gap, and the coefficient above all on the assumption that electrons and holes have the same relaxation time. At 600 and 900 K the two sets disagree even in its sign, so the bands alone don't settle it. At 600 K they hold only for a perfect crystal, since a real one's defects can outnumber so few carriers. At 300 K so few carriers cross the gap that they aren't given."]}, "run_times": {"this_property": ["r²SCAN single point, 2 runs (20 atoms): 20 s (24 k-points) and 80 s (90 k-points) on 4 vCPUs (AMD EPYC).", "r²SCAN single point with band energies, 3 runs (20 atoms, 24 k-points): from 19 s (bands at 35 k-points) to 24 s (bands at 41 k-points) on 16 vCPUs (AMD EPYC), summing to 62 s.", "r²SCAN single point with band energies (20 atoms, 24 k-points, bands at 8 k-points): 25 s on 4 vCPUs (AMD EPYC).", "r²SCAN+SOC single point with band energies, 10 runs (20 atoms, 24 k-points): from 38 s (bands at 5 k-points) to 3.1 min (bands at 65 k-points) on 16 vCPUs, summing to 18 min.", "Gaussian-process model of a hybrid's correction to the bands, 3 runs: 4 to 5 s each on 4 vCPUs (AMD EPYC), summing to 13 s.", "HSE06+SOC single point with band energies, 3 runs (20 atoms, 8 k-points, light settings): from 4.9 min (bands at 9 k-points) to 5.5 min (bands at 12 k-points) on 32 vCPUs (Intel Xeon), summing to 16 min.", "r²SCAN+SOC single point with band energies, 44 runs (20 atoms, 24 k-points): from 99 s to 9.3 min (both of those: bands at 75 k-points) on 16 vCPUs (Intel Xeon), summing to 2.9 h.", "BoltzTraP2, band interpolation and Boltzmann transport, 2 runs (20 atoms, 30 bands): 71 s (1,728 irreducible k-points) and 2.5 min (3,716 irreducible k-points) on 4 vCPUs.", "BoltzTraP2, band interpolation and search for valleys (20 atoms, 30 bands, 401 irreducible k-points): 11 s on 4 vCPUs (Intel Xeon).", "Together these used 61 vCPU-hours."]}}